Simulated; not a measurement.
{"formula": "RbPmSe2", "space_group": "R-3m", "property": "band gap", "method": {"name": "HSE06, without phonons or spin–orbit coupling", "program": "our DFT code", "known_error": "In our tests on six semiconductors with 4f electrons in the core, HSE06's gap was narrower than the measured one, mostly an edge of absorption, by 0.35 eV on average and by up to 0.6."}, "notes": ["Real 4f levels can lie within the gap, and absorb light below it.", "Coordinates of k are in the reciprocal axes of the conventional cell.", "The remaining notes are on the crystal's structure and ground state.", "Pm is calculated as trivalent, with its 4f electrons held in the core, so their moment and levels are left out. Its PAW file is pslibrary's, regenerated with an added f projector that was set by agreement with VASP."], "values": {"band_gap_eV": 2.65, "gap_type": "indirect", "valence_top_at": "Γ", "conduction_bottom_at": "zone-boundary point k = (0, 0.5, 1)", "least_direct_gap_eV": 3.3, "least_direct_gap_at": "zone-boundary point k = (0, 0.5, 1)"}, "structure": {"cell": {"a": 4.304, "c": 23.729}, "sites": [["Rb", "3a", 0, 0, 0], ["Pm", "3b", 0, 0, 0.5], ["Se", "6c", 0, 0, 0.2341]], "relaxed_in": "r²SCAN+rVV10", "starting_structure": "a calculated one from the Alexandria database"}, "ground_state": {"method": "r²SCAN+rVV10", "program": "our DFT code", "energy_above_hull_meV_per_atom": 0, "band_gap_eV": 2.17, "magnetic_order_without_4f_moments": "none"}, "run_times": {"this_property": ["Our DFT code, HSE06 single point with band energies (4 atoms, 81 k-points, bands at 3 k-points): 34 s on 16 vCPUs (Intel Xeon)."]}}